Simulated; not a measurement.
{"formula": "Nb14RuIr", "space_group": "Cmmm", "property": "Mössbauer parameters", "of": {"nucleus": "99Ru"}, "method": {"name": "r²SCAN", "program": "dft", "known_error": "In our tests its isomer shifts missed 11 measured ones by 0.06 mm/s on average, of a range of 1.9."}, "notes": ["The parameters are for atoms at rest. Velocities are for the γ ray of 89.4 keV. The coupling is eQVzz, for the excited level's tabulated quadrupole moment Q of +231 mb (Stone, IAEA, INDC(NDS)-0833, 2021).", "The isomer shift is against Ru metal, from the density at the nucleus by a straight line that is fitted to the measured shifts of 11 sites. Four of those are complex ions, which we calculated in salts of our own choice. We haven't compared this nucleus's calculated couplings with measured ones.", "Spin–orbit coupling is left out, which can move the gradients at and beside Ir. In our tests it moved some heavy elements' by next to nothing, and Bi's in Bi₂Se₃ by over half."], "structure": {"cell": {"a": 6.504, "b": 9.295, "c": 9.198}, "sites": [["Nb", "2a", 0, 0, 0], ["Nb", "2b", 0.5, 0, 0], ["Nb", "4e", 0.25, 0.25, 0], ["Nb", "4f", 0.25, 0.25, 0.5], ["Nb", "8n", 0, 0.2494, 0.2547], ["Nb", "8o", 0.2521, 0, 0.2588], ["Ru", "2c", 0.5, 0, 0.5], ["Ir", "2d", 0, 0, 0.5]], "relaxed_in": "r²SCAN", "starting_structure": "a calculated one from the Alexandria database"}, "values": {"sites": {"Ru": {"isomer_shift_mm_per_s": 0.01, "quadrupole_coupling_mm_per_s": 0.84, "Vzz_1e21_V_per_m2": 10.9, "asymmetry": 0.3, "Vzz_axis": "along a"}}}, "ground_state": {"method": "r²SCAN", "program": "dft", "energy_above_hull_meV_per_atom": 22, "magnetic_order": "none"}, "notes_on_the_results": {"notes": ["By Löwdin's projections, Ru's d orbitals hold 7.28 electrons, and dxy + dx²−y² − (dxz + dyz)/2 − dz² is +0.06, with z along the axis of Vzz. These counts move charge from anions to cations, so they compare only between sites with like neighbours, and to about 0.03 electron. A positive imbalance makes Vzz more positive, but uneven p orbitals, which aren't counted, often outweigh it."]}, "run_times": {"this_property": ["r²SCAN single point with electric field gradients, 2 runs (16 atoms): 13 s (400 k-points) and 25 s (847 k-points) on 16 vCPUs (AMD EPYC).", "r²SCAN single point (16 atoms, 800 k-points): 27 s on 16 vCPUs (AMD EPYC).", "Together these used 17 vCPU-minutes."]}}